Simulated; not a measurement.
{"formula": "Ni5Si2", "space_group": "C2/c", "property": "Bader charges", "method": {"name": "r²SCAN, with Bader's analysis of the density", "program": "our DFT code", "known_error": "In our tests on over 100 crystals, our DFT code's and VASP's mean charges of an element differed by 0.01 e in the median, and by about 0.3 e at most, in perchlorates, where our DFT code's match a calculation with all the electrons."}, "notes": ["Sites are numbered by element in the order of the structure's list, and are given only where an element's atoms differ by 0.05 e or more.", "A Bader charge is not an oxidation state: in a salt it's usually smaller, and in an alloy it also counts how the atoms share the space.", "Our own script averages the atoms' charges, and gives any maximum of the density on a bond between two like atoms of a non-metal or metalloid to those atoms.", "Electrons between the atoms, as in an electride, count as an atom's unless the density has a maximum there."], "values": {"mean_charges_e": {"Ni": -0.22, "Si": 0.54}, "charges_of_unlike_sites_e": {"Ni1": -0.21, "Ni2": -0.28, "Ni3": -0.15}, "mean_basin_volumes_Å3": {"Ni": 11.2, "Si": 10.2}}, "structure": {"cell": {"a": 11.583, "b": 4.108, "c": 6.47, "beta": 97.43}, "sites": [["Ni", "4e", 0, 0.2098, 0.25], ["Ni", "8f", 0.1081, 0.3129, 0.9379], ["Ni", "8f", 0.212, 0.1745, 0.3139], ["Si", "8f", 0.0989, 0.196, 0.592]], "relaxed_in": "r²SCAN", "starting_structure": "a calculated one from the Alexandria database"}, "ground_state": {"method": "r²SCAN", "program": "our DFT code", "energy_above_hull_meV_per_atom": 84, "magnetic_order": "none"}, "notes_on_the_results": {"notes": ["The remaining notes are on the crystal's structure and ground state.", "Another structure of this formula, one built by analogy with a form of Ni₅Ge₂, in space group P6_3cm, lies 79 meV per atom below the crystal."]}, "run_times": {"this_property": ["Our DFT code, r²SCAN single point with Bader charges (14 atoms, 576 k-points): 64 s on 16 vCPUs (Intel Xeon)."]}}